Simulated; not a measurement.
{"formula": "Ti3MoAu", "space_group": "Cmcm", "property": "plasma frequency and Fermi velocity", "method": {"name": "r²SCAN", "program": "The DFT code and BoltzTraP2 26.3.1", "known_error": "In our tests on 28 metals, its plasma frequencies missed the measured ones by 13% in the median and were mostly too high, most of all in the magnets Fe and FeSn, at 1.7 and 2.6 times the measured."}, "notes": ["BoltzTraP2 interpolated the bands from 11024 irreducible k-points. The sums over the Fermi surface are at 300 K, without spin–orbit coupling. The plasma frequency is Drude's, unscreened. All electrons are taken to have one mean free path λ, which isn't calculated. Correlations that make electrons heavier are left out."], "values": {"plasma_frequency_eV": 2.42, "rms_fermi_velocity_1e5_m_per_s": 2.33, "resistivity_times_mean_free_path_1e-16_ohm_m2": 21.1, "lowest_plasma_frequency_eV": 1.29, "highest_plasma_frequency_eV": 3.04, "resistivity_times_mean_free_path_along_best_axis_1e-16_ohm_m2": 14.7, "resistivity_times_mean_free_path_along_worst_axis_1e-16_ohm_m2": 63.9}, "structure": {"cell": {"a": 4.462, "b": 16.199, "c": 4.455}, "sites": [["Ti", "4c", 0, 0.0522, 0.25], ["Ti", "4c", 0, 0.2496, 0.25], ["Ti", "4c", 0, 0.4468, 0.25], ["Mo", "4c", 0, 0.8472, 0.25], ["Au", "4c", 0, 0.6499, 0.25]], "relaxed_in": "r²SCAN", "starting_structure": "a calculated one from the Alexandria database"}, "ground_state": {"method": "r²SCAN", "program": "dft", "energy_above_hull_meV_per_atom": 76, "magnetic_order": "none"}, "notes_on_the_results": {"notes": ["The plasma frequency is 3.04 eV along c, 2.60 along a and 1.29 along b, with a root mean square of 2.42. On their own k-mesh, these sums have 0.67 states per eV and atom at the Fermi level.", "The resistivity times λ is 14.7 × 10⁻¹⁶ Ω m² along c, 17.2 along a and 63.9 along b, with a harmonic mean of 21.1."]}, "run_times": {"this_property": ["r²SCAN single point with band energies, 18 runs (10 atoms, 280 k-points): from 6 s (bands at 102 k-points) to 45 s (bands at 1,838 k-points) on 16 vCPUs, summing to 7.6 min.", "BoltzTraP2, band interpolation and Boltzmann transport, 4 runs (10 atoms, 8 bands): from 5 s (102 irreducible k-points) to 21 s (1,480 irreducible k-points) on 4 vCPUs (AMD EPYC), summing to 39 s.", "BoltzTraP2, band interpolation and Boltzmann transport, 2 runs (10 atoms, 8 bands): 47 s (4,048 irreducible k-points) and 7.8 min (11,024 irreducible k-points) on 32 vCPUs (AMD EPYC).", "Together these used 6.6 vCPU-hours."]}}